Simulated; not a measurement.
{"formula": "Gd3Ga5O12", "space_group": "Ia-3d", "property": "relaxed structure and ground state", "method": {"name": "BLYP", "program": "dft", "in_general": "The crystal is relaxed with density functional theory in a plane-wave PAW code, using BLYP, a GGA functional, with spin. DFT starts from a learned potential's guess (PET-MAD or PET-OMat) where that lies near the starting structure, and from the starting structure too where the guess goes far. A few collinear magnetic orders are tried wherever a moment survives, and the relaxation keeps the starting symmetry unless such an order lowers it. All this is at 0 K, for perfectly ordered crystals, without zero-point energy, spin–orbit coupling, a Hubbard U or long-range dispersion forces."}, "values": {"volume_Å3_per_atom": 12.61, "density_g_per_cm3": 6.67, "formation_energy_eV_per_atom": -2.552, "band_gap_eV": 3.07, "least_direct_gap_eV": 3.07, "magnetic_order": "antiferromagnetic", "net_spin_moment_μB_per_formula_unit": 0.0, "largest_atomic_spin_moment_μB": 6.83}, "structure": {"cell": {"a": 12.636}, "sites": [["Gd", "24c", 0.125, 0, 0.25], ["Ga", "16a", 0, 0, 0], ["Ga", "24d", 0.375, 0, 0.25], ["O", "96h", 0.0277, 0.0535, 0.6501]], "relaxed_in": "BLYP", "starting_structure": "a measured one from the Crystallography Open Database", "before_relaxation": {"space_group": "Ia-3d", "cell": {"a": 12.383}, "sites": [["Gd", "24c", 0.125, 0, 0.25], ["Ga", "16a", 0, 0, 0], ["Ga", "24d", 0.375, 0, 0.25], ["O", "96h", 0.0289, 0.0542, 0.6494]]}}, "measured": ["Measured at an unlisted temperature: a = 12.383 Å (Sawada, Journal of Solid State Chemistry, 1997; COD 9013458). The relaxed volume is 6.3% larger. In the measured cell, the relaxed fractional coordinates put every atom within 0.02 Å of its measured place."], "notes_on_the_results": {"notes": ["Relaxed Gd₃Ga₅O₁₂: space group Ia-3d, 80 atoms in the primitive cell, 12.61 Å³ per atom, 6.67 g/cm³", "Neighbours: Gd has 8 O (4 at 2.40 and 4 at 2.53 Å). Ga1 has 6 O at 2.04 Å [GaO₆ octahedron, angles 85 to 95°]. Ga2 has 4 O at 1.89 Å [GaO₄ tetrahedron, angles 99 to 115°]. O has 2 Ga at 1.89 and 2.04 Å (128° apart) and 2 Gd at 2.40 and 2.53 Å. The shortest Gd–Ga distance is 3.16 Å, Ga–Ga 3.53 Å and Gd–Gd 3.87 Å.", "Formation energy: −2.552 eV per atom, from hcp Gd (space group P6_3/mmc, antiferromagnetic in BLYP, unlike the real metal), α-Ga (space group Cmce) and O₂ molecules.", "Magnetism: undecided, since the lowest states are too close to rank with confidence. One has a net moment of 7.0 μB per formula unit, and the results here are for another, which is antiferromagnetic, with no net moment. Spins are opposed in 2/3 of the Gd–Gd pairs at 3.87 Å. The moments within atomic spheres, whose radii are about 0.4 of each atom's shortest bond and so grow with it, are Gd ±6.83 μB.", "This is the lowest state found from 22 collinear starts. On the structure relaxed from parallel spins, rougher runs with fewer k-points give the states these energies in meV per Gd, by the share of Gd–Gd pairs that are opposed: this order (2/3 at 3.87 Å, 1/3 at 5.91 Å, 2/3 at 6.32 Å and 2/3 at 7.06 Å), −0.9; 2/3 at 3.87 Å, 1/3 at 5.91 Å, all at 6.32 Å and half at 7.06 Å, −0.9; 2/3 at 3.87 Å, 5/12 at 5.91 Å, 2/3 at 6.32 Å and half at 7.06 Å, −0.9; 2/3 at 3.87 Å, half at 5.91 Å, 5/6 at 6.32 Å and half at 7.06 Å, −0.9; parallel, 0. With the full k-points, and relaxed only where that promised a gain, this state lies 0.9 meV per Gd below parallel spins. Relaxing this order promised next to no gain, so its structure is the one to which the parallel start relaxed. The gap depends on the order: in BLYP and on the same k-points, the other state, with a net moment of 7.0 μB per formula unit, has a gap that is 0.06 eV narrower. The list leaves out further states, from −0.8 up.", "Band gap (BLYP): 3.07 eV, direct, at Γ."]}, "run_times": {"this_calculation": ["The learned potential PET-OMat, first guess at the structure, which DFT may not use (80 atoms): 6 s on 4 vCPUs (AMD EPYC).", "BLYP single point, 23 runs (spin-polarised): from 22 s (80 atoms, 2×2×2 k-mesh, light settings) to 8.8 min (80 atoms, 4×4×4 k-mesh) on 16 vCPUs, summing to 40 min.", "BLYP single point, 5 runs (80 atoms, 2×2×2 k-mesh, spin-polarised, light settings): 2.2 to 3.4 min each on 4 vCPUs, summing to 14 min.", "BLYP relaxation (80 atoms, 3×3×3 k-mesh, spin-polarised, 8 steps): 6.6 min on 16 vCPUs (Intel Xeon).", "BLYP single point with band energies, 2 runs (80 atoms, 4×4×4 k-mesh, spin-polarised): 7.7 min (bands at 14 k-points) and 9.4 min (bands at 9 k-points) on 16 vCPUs.", "Together these used 18 vCPU-hours."]}}